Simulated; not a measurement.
{"formula": "BaRhPtGe2", "space_group": "I-4m2", "property": "electric field gradients and quadrupole couplings", "method": {"name": "r²SCAN", "program": "dft", "known_error": "These runs use's own PAW data, which differ from the ground state's."}, "notes": ["The gradients are for atoms at rest. Vzz is the tensor's principal value of largest size. A coupling is the size of eQVzz/h, for the isotope's tabulated quadrupole moment Q (Stone, IAEA, INDC(NDS)-0833, 2021).", "Spin–orbit coupling is left out, which can move the gradients at and beside Pt. In our tests it moved some heavy elements' by next to nothing, and Bi's in Bi₂Se₃ by over half.", "We haven't compared a gradient at Pt with measurement, so the known error doesn't cover it."], "caution": "Some of these results are doubtful; see the notes after them.", "structure": {"cell": {"a": 4.1, "c": 13.083}, "sites": [["Ba", "2a", 0, 0, 0], ["Rh", "2c", 0, 0.5, 0.25], ["Pt", "2d", 0, 0.5, 0.75], ["Ge", "4e", 0, 0, 0.355]], "relaxed_in": "r²SCAN", "starting_structure": "a calculated one from the Alexandria database"}, "values": {"sites": {"Ba": {"Vzz_1e21_V_per_m2": -9.14, "asymmetry": 0.0, "isotope": "137Ba", "quadrupole_coupling_size_MHz": 52.1, "highest_NQR_line_MHz": 26.1}, "Rh": {"Vzz_1e21_V_per_m2": -0.41, "asymmetry": 0.0}, "Pt": {"Vzz_1e21_V_per_m2": 9.78, "asymmetry": 0.0, "Vzz_axis": "along c"}, "Ge": {"Vzz_1e21_V_per_m2": 1.91, "asymmetry": 0.23, "isotope": "73Ge", "quadrupole_coupling_size_MHz": 9.05, "highest_NQR_line_MHz": 1.5}}}, "ground_state": {"method": "r²SCAN", "program": "dft", "energy_above_hull_meV_per_atom": 47, "magnetic_order": "none"}, "notes_on_the_results": {"notes": ["By Löwdin's projections in the DFT code, Pt's d orbitals hold 8.93 electrons, and dxy + dx²−y² − (dxz + dyz)/2 − dz² is −0.09, with z along the axis of Vzz. These counts move charge from anions to cations, so they compare only between sites with like neighbours, and to about 0.03 electron. A positive imbalance makes Vzz more positive, but uneven p orbitals, which aren't counted, often outweigh it.", "The gradient at Pt is what is left of large parts that cancel.", "At Ba, Rh and Ge, a coarser mesh of k-points may change the gradient by up to a quarter, or by 0.04 × 10²¹ V/m² where it is small."]}, "run_times": {"this_property": ["r²SCAN single point with electric field gradients (5 atoms, 4,000 k-points): 45 s on 4 vCPUs (Intel Xeon).", "r²SCAN single point with electric field gradients on a coarser k-mesh as a check (5 atoms, 1,728 k-points): 18 s on 4 vCPUs (Intel Xeon).", "r²SCAN single point (5 atoms, 800 k-points): 21 s on 4 vCPUs (AMD EPYC).", "Together these used 5.6 vCPU-minutes."]}}